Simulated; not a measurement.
{"formula": "PdSe2", "space_group": "P2_1/c", "property": "point defect", "of": {"defect": "Sb on Se's site"}, "method": {"name": "HSE06 supercell at one k-point, with the atoms held where r²SCAN+rVV10 left them after a search in PBEsol, and corrected for its size", "program": "VASP 6.6.1, with our DFT code for the band gap and the permittivities, and pydefect 0.10.1 for the correction"}, "notes": ["Charges from +1 to −1 were calculated, in a supercell of 48 atoms whose images lie 10.1 Å apart. There, at one mean-value k-point, away from Γ, VASP relaxed nine defect structures with PBEsol, and then, with r²SCAN+rVV10, the best at each charge that the defect held. A relaxation stops, often at its first step in the second functional, once it is predicted to gain under 4 meV more in the first or 8 meV in the second, and that gain is counted. One that runs out of steps may have up to 50 meV left. The size correction (after Kumagai and Oba) uses a static permittivity of 9.0 to 18.1 by axis.", "This method has missed carriers that trap themselves on low-spin Co in its oxides, so it may miss one on Pd here, and a level near a band edge may in truth be deeper.", "Only the nearest neighbours are listed, so longer bonds may be left out."], "caution": "Some of these results are doubtful; see the notes after them.", "structure": {"cell": {"a": 4.176, "b": 5.723, "c": 5.88, "beta": 110.62}, "sites": [["Pd", "2a", 0, 0, 0], ["Se", "4e", 0.191, 0.1098, 0.6658]], "relaxed_in": "r²SCAN+rVV10", "starting_structure": "a calculated one from the Alexandria database"}, "values": {"host_band_gap_eV": 1.04, "stable_charges": [0, -1], "further_charges_may_be_stable": true, "transition_levels": [{"charges": "0/-1", "above_valence_band_eV": null, "below_conduction_band_eV": null}]}, "ground_state": {"method": "r²SCAN+rVV10", "program": "our DFT code", "energy_above_hull_meV_per_atom": 10, "magnetic_order": "none"}, "notes_on_the_results": {"notes": ["VASP then ran HSE06 on three of the defect's structures and on the perfect cell, with the atoms held. Those are the states that were stable in r²SCAN or might become so, and the hybrid hasn't tested any other charge. The valence-band top is the perfect cell's highest level, moved by r²SCAN's step from its k-point to the true top, and the gap of 1.0 eV is HSE06's by our DFT code.", "A carrier that is widely spread in r²SCAN isn't shown to be localised in the hybrid. In so small a cell its exchange with itself and the size correction then make its level too deep, so that isn't settled. In our tests such acceptors came out 0.15 to 0.35 eV deeper than measured.", "A charge of +1 isn't counted, since its last carriers may belong to the host, and stay near the defect only in so small a cell. But it may be a real state of the defect.", "As the Fermi level rises through the gap, the defect's charge seems to go from +1 to 0, then −1. (+1/0) isn't settled, and came out 0.13 eV above the valence-band top and 0.91 eV below the conduction-band bottom. (0/−1) isn't settled, and came out 0.48 eV above the valence-band top and 0.56 eV below the conduction-band bottom.", "Counting from the valence-band top, the study from r²SCAN+rVV10's energies, in the same gap, has (0/−1) at 0.11 eV. Not all of that study's levels are settled.", "At a charge of −1, it has 3 Pd at 2.59 to 3.08 Å and 1 Se at 2.60 Å, where Se had 1 Se at 2.40 Å and 2 Pd at 2.45 Å. At a charge of 0, with one unpaired electron and 49% of the atoms' spin on one Sb and two Pd, it has 3 Pd at 2.54 to 2.88 Å and 1 Se at 2.58 Å, where Se had 1 Se at 2.40 Å and 2 Pd at 2.45 Å. At a charge of +1, it has 3 Pd at 2.52 to 2.80 Å and 1 Se at 2.55 Å, where Se had 1 Se at 2.40 Å and 2 Pd at 2.45 Å, and lies 0.3 Å off the site.", "The remaining notes are on the crystal's structure and ground state.", "The crystal lies 10 meV per atom above another structure of this formula, one built by analogy with a form of PtSe₂, in space group P-3m1.", "In r²SCAN+rVV10, a gap as narrow as this crystal's is often half the real one, or less."], "on_the_method": {"known_error": "Only two deep acceptors' levels were checked, which were 0.06 and 0.13 eV deeper than measured."}}, "run_times": {"this_property": ["Our DFT code, r²SCAN single point, 2 runs (6 atoms): 7 s (72 k-points) and 16 s (320 k-points) on 4 vCPUs (AMD EPYC).", "Our DFT code, r²SCAN single point with band energies (6 atoms, 162 k-points, bands at 277 k-points): 10 s on 16 vCPUs (AMD EPYC).", "Our DFT code, r²SCAN single point with band energies, 2 runs (6 atoms, 162 k-points): 10 s (bands at 15 k-points) and 12 s (bands at 44 k-points) on 4 vCPUs (AMD EPYC).", "Our DFT code, HSE06 single point with band energies (6 atoms, 126 k-points, bands at 8 k-points): 2.4 min on 16 vCPUs (Intel Xeon).", "Our DFT code, r²SCAN single point with band energies (6 atoms, 160 k-points, bands at 4 k-points): 16 s on 4 vCPUs (Intel Xeon).", "Our DFT code, r²SCAN DFPT Γ-point phonons, permittivity and Born charges with their ground state (6 atoms, 320 k-points, further k-points of its own for the field's response): 1.8 min on 16 vCPUs (Intel Xeon).", "pydefect, finite-size charge corrections, 10 runs: 1 to 3 s each on 4 vCPUs, summing to 25 s.", "Its runs, timed or not, include those on the perfect crystal, and the semilocal search for the defect's structures."]}}